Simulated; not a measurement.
{"formula": "LaIrAuGa2", "space_group": "P4/nmm", "property": "electric field gradients and quadrupole couplings", "method": {"name": "r²SCAN", "program": "dft", "known_error": "These runs use's own PAW data, which differ from the ground state's."}, "notes": ["The gradients are for atoms at rest. Vzz is the tensor's principal value of largest size. A coupling is the size of eQVzz/h, for the isotope's tabulated quadrupole moment Q (Stone, IAEA, INDC(NDS)-0833, 2021). A site's number counts its element's sites in the structure's order.", "Spin–orbit coupling is left out, which can move the gradients at and beside Ir and Au. In our tests it moved some heavy elements' by next to nothing, and Bi's in Bi₂Se₃ by over half."], "caution": "Some of these results are doubtful; see the notes after them.", "values": {"sites": {"La": {"Vzz_1e21_V_per_m2": 7.43, "asymmetry": 0.0, "isotope": "139La", "quadrupole_coupling_size_MHz": 37.0, "highest_NQR_line_MHz": 7.93}, "Ir": {"Vzz_1e21_V_per_m2": -7.34, "asymmetry": 0.0, "isotope": "191Ir", "quadrupole_coupling_size_MHz": 145, "highest_NQR_line_MHz": 72.5}, "Au": {"Vzz_1e21_V_per_m2": 1.28, "asymmetry": 0.0, "Vzz_axis": "along c", "isotope": "197Au", "quadrupole_coupling_size_MHz": 16.9, "highest_NQR_line_MHz": 8.43}, "Ga1": {"Vzz_1e21_V_per_m2": -1.78, "asymmetry": 0.0, "isotope": "69Ga", "quadrupole_coupling_size_MHz": 7.35, "highest_NQR_line_MHz": 3.67}, "Ga2": {"Vzz_1e21_V_per_m2": -4.8, "asymmetry": 0.0, "isotope": "69Ga", "quadrupole_coupling_size_MHz": 19.8, "highest_NQR_line_MHz": 9.92}}}, "structure": {"origin_choice": 2, "cell": {"a": 4.353, "c": 10.527}, "sites": [["La", "2c", 0.25, 0.25, 0.2635], ["Ir", "2c", 0.25, 0.25, 0.626], ["Au", "2a", 0.75, 0.25, 0], ["Ga", "2b", 0.75, 0.25, 0.5], ["Ga", "2c", 0.25, 0.25, 0.8593]], "relaxed_in": "r²SCAN", "starting_structure": "a calculated one from the Open Quantum Materials Database"}, "ground_state": {"method": "r²SCAN", "program": "dft", "energy_above_hull_meV_per_atom": 27, "magnetic_order": "none"}, "notes_on_the_results": {"notes": ["By Löwdin's projections in the DFT code, Au's d orbitals hold 9.60 electrons, and dxy + dx²−y² − (dxz + dyz)/2 − dz² is +0.02, with z along the axis of Vzz. These counts move charge from anions to cations, so they compare only between sites with like neighbours, and to about 0.03 electron. A positive imbalance makes Vzz more positive, but uneven p orbitals, which aren't counted, often outweigh it.", "The gradient at Au is less sure than the known error says. Those of linear gold(I) were 11 to 38% too small, and those of square-planar gold(III) up to 1.9 mm/s off, most of all where the measured one is near zero.", "The gradient at Ir is less sure than the known error says.", "At La, Ir, Ga1 and Ga2, a coarser mesh of k-points may change the gradient by up to a quarter, or by 0.04 × 10²¹ V/m² where it is small."]}, "run_times": {"this_property": ["r²SCAN single point with electric field gradients (10 atoms, 1,960 k-points): 2.5 min on 4 vCPUs (Intel Xeon).", "r²SCAN single point with electric field gradients on a coarser k-mesh as a check (10 atoms, 968 k-points): 34 s on 4 vCPUs (Intel Xeon).", "r²SCAN single point (10 atoms, 432 k-points): 26 s on 4 vCPUs (AMD EPYC).", "Together these used 14 vCPU-minutes."]}}